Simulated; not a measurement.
{"formula": "Y3Pd5Al", "space_group": "Imma", "property": "electric field gradients and quadrupole couplings", "method": {"name": "r²SCAN", "program": "our DFT code", "known_error": "In our tests on 74 crystals, 83 quadrupole couplings of various elements lay typically 10% from the measured ones, and within 25% four times in five, though small ones can be far off."}, "notes": ["The gradients are for atoms at rest. Vzz is the tensor's principal value of largest size. A coupling is the size of eQVzz/h, for the isotope's tabulated quadrupole moment Q (Stone, IAEA, INDC(NDS)-0833, 2021). A site's number counts its element's sites in the structure's order."], "caution": "Some of these results are doubtful; see the notes after them.", "structure": {"cell": {"a": 7.115, "b": 12.932, "c": 7.554}, "sites": [["Y", "4e", 0, 0.25, 0.623], ["Y", "8h", 0, 0.0511, 0.2741], ["Pd", "4c", 0.25, 0.25, 0.25], ["Pd", "16j", 0.2095, 0.1025, 0.9353], ["Al", "4e", 0, 0.25, 0.0225]], "relaxed_in": "r²SCAN", "starting_structure": "a guess, made by putting other elements into another crystal's structure, and relaxing or resizing it with learned potentials"}, "values": {"sites": {"Y1": {"Vzz_1e21_V_per_m2": -0.47, "asymmetry": 0.64}, "Y2": {"Vzz_1e21_V_per_m2": -1.28, "asymmetry": 0.55}, "Pd1": {"Vzz_1e21_V_per_m2": -4.33, "asymmetry": 0.12, "isotope": "105Pd", "quadrupole_coupling_size_MHz": 69.1, "highest_NQR_line_MHz": 20.7}, "Pd2": {"Vzz_1e21_V_per_m2": 8.99, "asymmetry": 0.13, "isotope": "105Pd", "quadrupole_coupling_size_MHz": 143, "highest_NQR_line_MHz": 42.9}, "Al": {"Vzz_1e21_V_per_m2": 0.51, "asymmetry": 0.63, "Vzz_axis": "along c", "isotope": "27Al", "quadrupole_coupling_size_MHz": 1.8, "highest_NQR_line_MHz": 0.505}}}, "ground_state": {"method": "r²SCAN", "program": "our DFT code", "energy_above_hull_meV_per_atom": 2, "magnetic_order": "none"}, "notes_on_the_results": {"notes": ["By Löwdin's projections, Al's p orbital along the axis of Vzz holds 0.85 electrons, and the two across it 0.80 each on average. These counts move charge from anions to cations, so they compare only between sites with like neighbours, and to about 0.03 electron. In our tests an imbalance of under 0.2 electron followed the gradient poorly.", "The gradient at Pd1 and Pd2 is what is left of large parts that cancel. In our repeats of gradients over 0.3 × 10²¹ V/m² that passed our other checks, our DFT code's and VASP's sizes differed by over a quarter at 3 of 36 sites of Pd and 12 of 55 of Pt.", "At Y1, Y2, Pd1 and Pd2, a coarser mesh of k-points may change the gradient by up to a quarter, or by 0.04 × 10²¹ V/m² where it is small."]}, "run_times": {"this_property": ["Our DFT code, r²SCAN single point with electric field gradients, 2 runs (18 atoms): 19 s (245 k-points) and 39 s (576 k-points) on 16 vCPUs (Intel Xeon).", "Our DFT code, r²SCAN single point (18 atoms, 245 k-points): 14 s on 16 vCPUs (AMD EPYC).", "Together these used 19 vCPU-minutes."]}}